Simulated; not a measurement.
{"subject": "Segregation of P to the coincidence interface of Rh(111) with bcc Ta(110)", "series": ["Guests at the coincidence interface of Rh(111) with bcc Ta(110), in which the guest changes", "P at the interfaces of Rh (fcc), in which the other material or the faces that meet changes"], "method": "Plane-wave PAW r²SCAN, at a cutoff of 450 eV, with no spin–orbit coupling, zero-point energy or entropy. The periodic cell has 124 sites and one guest for every 0.75 nm² of the interface, 8.1 Å from its images. Its size is fixed, and its second interface, whose atoms are held, is 15.5 Å away across the Rh. The learned potential PET-MAD proposed forms at the interface from 72 starts. r²SCAN relaxed 8 of those forms, mostly the likeliest to be lowest. The perfect crystal, in a cell of 108 sites, was searched likewise. The starts had the guest both on sites and in holes, and an atom that it replaces goes to the perfect crystal. A guest beside a vacancy wasn't tried, and a large one may lie lower there. Nor was it tried on the sites of the Ta or inside that, where it may lie lower. Relaxations ran to 0.015 eV/Å, looser than the program's default, on 5 k-points with a Gaussian smearing of 0.25 eV. Each energy is a single point on 32 k-points, at a smearing of 0.15 eV, with a search for lower electronic states, extrapolated to no smearing. In those the program solves a few k-points and interpolates to the rest, which isn't its default, and the search's trials take a coarser mesh. The other cells' meshes are about as dense. The other methods are such single points on r²SCAN's lowest structures, scaled to their own volume of Rh: PBEsol (360 eV, lengths × 0.9943) and RPBE (360 eV, lengths × 1.0142). Neighbours are an element's atoms up to 1.25 times as far as its nearest. A segregation energy is a form's energy less that of the guest's lowest form in the perfect crystal, so a negative one means that the interface binds it. Whether the guest would dissolve or precipitate isn't tested.", "known_errors": "In our tests on 6 cases at interfaces, twice the area moved the lowest segregation energy by 0.04 eV on average (8% of the mean size, and at most 0.11 eV), and the change in the work of separation by 0.07 eV on average (8% of the mean size, and at most 0.18 eV). Harder searches on other potentials found a form over 0.05 eV lower, in the bulk or at the interface, in none of 20 random cases, and on the faces in 4 of 20. None of those tests had a compound wire or SiO2. ", "lab_check": "Too few measurements could be compared to pass or fail our segregation energies at interfaces. Against the only one, a loosely measured enthalpy at Al's interface with Al₂O₃, r²SCAN bound the guest too weakly, by 57% of the measured size.", "clean_interface": {"method": "r²SCAN", "surface_cells_of_wire_and_partner": [6, 5], "angle_between_their_shortest_lattice_vectors_deg": 19.5, "wire_strain_percent": 0, "partner_principal_strains_percent": [-0.4, -2.4], "wire_thickness_A": 15.5, "partner_thickness_A": 9.3, "wire_atoms_in_a_full_layer": 12, "wire_atoms_added_at_the_interface": 0, "wires_outer_layers": [{"atoms": 12, "spacing_from_the_partners_first_layer_A": 2.26}], "pairs_across_the_interface": {"Rh-Ta": {"shortest_A": 2.46, "within_3.74_A": {"pairs_per_nm2": 56.0, "mean_A": 2.99}}}, "work_of_separation_J_m2": 5.4, "work_of_parting_one_layer_within_the_wire_J_m2": 3.47, "found_by": "learned potentials' searches over translations and the number of the wire's atoms, with the lowest forms relaxed in r²SCAN. The orientation and termination were chosen, and the interface was kept sharp."}, "in_the_perfect_crystal": [{"form": "in place of Rh", "r²SCAN": {"site_without_the_guest": {"neighbours": "12 Rh at a mean 2.69 Å", "Voronoi_volume_A3": 13.7}, "guest_to_neighbours_A": {"Rh": [2.5, 2.52, 2.52, 2.54, 2.65, 2.65, 2.69, 2.69, 2.81, 2.82, 2.83, 2.85]}, "guest_Voronoi_volume_A3": 13.4, "largest_move_of_the_host_A": 0.03, "guest_Bader_charge_e": -0.08}}, {"form": "interstitial", "r²SCAN": {"nearest_site_of_the_clean_cell_A": 1.9, "guest_to_neighbours_A": {"Rh": [2.15, 2.15, 2.15, 2.15, 2.15, 2.15]}, "guest_Voronoi_volume_A3": 9.9, "largest_move_of_the_host_A": 0.25, "guest_Bader_charge_e": 0.57, "above_the_lowest_eV": 1.03}}], "at_the_interface": [{"form": "in place of Rh, 1.2 Å from the plane", "such_places_per_nm2": 2.67, "r²SCAN": {"site_without_the_guest": {"neighbours": "1 Ta at a mean 2.46 Å and 9 Rh at a mean 2.68 Å", "Voronoi_volume_A3": 14.3}, "guest_off_that_site_A": 0.49, "guest_to_neighbours_A": {"Rh": [2.3, 2.34, 2.34, 2.53, 2.64, 2.66, 2.75, 2.78, 2.86], "Ta": [2.49]}, "guest_Voronoi_volume_A3": 12.6, "largest_move_of_the_host_A": 0.41, "guest_Bader_charge_e": -0.22, "segregation_energy_eV": -0.87}}, {"form": "in place of Rh, 1.2 Å from the plane", "such_places_per_nm2": 2.67, "r²SCAN": {"site_without_the_guest": {"neighbours": "2 Ta at a mean 2.75 Å and 9 Rh at a mean 2.69 Å", "Voronoi_volume_A3": 14.3}, "guest_off_that_site_A": 0.56, "guest_to_neighbours_A": {"Rh": [2.3, 2.34, 2.42, 2.42, 2.46, 2.62, 2.69], "Ta": [2.52]}, "guest_Voronoi_volume_A3": 12.4, "largest_move_of_the_host_A": 0.6, "guest_Bader_charge_e": -0.19, "segregation_energy_eV": -0.79}}, {"form": "in place of Rh, 1.6 Å from the plane (the roomiest site)", "such_places_per_nm2": 2.67, "r²SCAN": {"site_without_the_guest": {"neighbours": "1 Ta at a mean 2.47 Å and 9 Rh at a mean 2.72 Å", "Voronoi_volume_A3": 14.6}, "guest_off_that_site_A": 0.61, "guest_to_neighbours_A": {"Rh": [2.31, 2.34, 2.36, 2.55, 2.58, 2.67, 2.71, 2.82, 2.89], "Ta": [2.5]}, "guest_Voronoi_volume_A3": 12.6, "largest_move_of_the_host_A": 0.46, "guest_Bader_charge_e": -0.22, "segregation_energy_eV": -0.53}}, {"form": "in place of Rh, 1.1 Å from the plane", "such_places_per_nm2": 2.67, "r²SCAN": {"site_without_the_guest": {"neighbours": "9 Rh at a mean 2.70 Å and 3 Ta at a mean 2.81 Å", "Voronoi_volume_A3": 14.2}, "guest_off_that_site_A": 0.37, "guest_to_neighbours_A": {"Rh": [2.33, 2.38, 2.39, 2.45, 2.45, 2.49, 2.84], "Ta": [2.81, 3.25, 3.27]}, "guest_Voronoi_volume_A3": 13.0, "largest_move_of_the_host_A": 0.35, "guest_Bader_charge_e": -0.15, "segregation_energy_eV": -0.46}}, {"form": "in place of Rh, 1.1 Å from the plane", "such_places_per_nm2": 2.67, "r²SCAN": {"site_without_the_guest": {"neighbours": "9 Rh at a mean 2.71 Å and 3 Ta at a mean 2.80 Å", "Voronoi_volume_A3": 14.3}, "guest_off_that_site_A": 0.34, "guest_to_neighbours_A": {"Rh": [2.34, 2.39, 2.4, 2.47, 2.49, 2.51, 2.89, 2.9], "Ta": [2.83, 3.14, 3.21]}, "guest_Voronoi_volume_A3": 13.1, "largest_move_of_the_host_A": 0.46, "guest_Bader_charge_e": -0.18, "segregation_energy_eV": -0.31}}, {"form": "in place of Rh, 3.4 Å from the plane (the tightest site)", "such_places_per_nm2": 2.67, "r²SCAN": {"site_without_the_guest": {"neighbours": "12 Rh at a mean 2.69 Å", "Voronoi_volume_A3": 13.8}, "guest_off_that_site_A": 0.43, "guest_to_neighbours_A": {"Rh": [2.38, 2.41, 2.42, 2.45, 2.46, 2.69, 2.78, 2.87, 2.91, 2.93]}, "guest_Voronoi_volume_A3": 13.2, "largest_move_of_the_host_A": 0.47, "guest_Bader_charge_e": -0.02, "segregation_energy_eV": -0.22}}], "lowest_form": {"segregation_energy_eV": {"r²SCAN": -0.87, "PBEsol": -0.86, "RPBE": -0.84}, "agreement": "The methods agree on the sign. In r²SCAN, PBEsol and RPBE the interface binds the guest. They span 0.03 eV, or 3% of the largest."}, "structure": {"about": "The lowest form at the interface, relaxed in r²SCAN, in Å, from the guest outwards. The interface is normal to z.", "cell": [[-4.031, 6.982, 0.0], [-6.718, -6.982, 0.0], [-1.686, 0.512, 24.852]], "atoms": "P 0.00 0.00 0.00; Rh 1.30 0.77 -1.74; Rh -1.41 0.74 -1.72; Rh -0.04 -1.61 -1.70; Ta -0.21 0.28 2.46; Rh -1.29 -2.06 0.71; Rh 2.58 0.03 0.55; Rh 1.16 2.31 0.62; Rh -1.50 2.26 0.50; Rh 1.37 -2.35 0.56; Rh -2.81 0.07 0.52; Rh -0.08 3.09 -1.72; Rh 2.66 -1.59 -1.72; Rh -2.74 -1.58 -1.72; Ta 0.30 -2.49 2.85; Ta 2.23 1.74 2.81; Ta -2.67 -1.06 2.82; Ta 2.73 -1.12 2.80; Ta -0.69 3.08 2.77; Rh -0.05 1.49 -3.92; Rh 1.30 -0.83 -3.92; Rh -1.39 -0.84 -3.91; Rh 2.63 3.06 -1.69; Rh 3.99 0.72 -1.74; Rh 1.26 -3.91 -1.70; Rh -1.43 -3.90 -1.70; Rh 3.89 2.22 0.52; Rh -4.11 0.76 -1.72; Ta -3.12 1.72 2.81; Rh -0.18 -4.58 0.65; Rh -3.95 -2.39 0.57; Rh -0.06 4.65 0.60; Rh 2.65 1.50 -3.94; Rh -2.75 1.50 -3.93; Rh -0.06 -3.17 -3.92; Ta -2.11 -3.78 2.77; Ta 1.23 -0.33 5.10; Ta -1.67 1.06 5.09; Ta -1.18 -1.73 5.16; Rh 1.29 3.81 -3.91; Ta 1.59 4.61 2.78; Rh 3.99 -0.84 -3.91; Rh 2.63 -3.17 -3.90; Rh -4.07 -0.83 -3.90; Rh -2.74 -3.16 -3.90; Ta 0.73 2.48 5.16; Rh 1.31 5.35 -1.72; Rh -0.04 -0.08 -6.10; Ta 1.80 -3.13 5.15; Ta 3.65 1.09 5.15; Ta -4.15 -0.30 5.15; Rh 1.30 2.25 -6.11; Rh -1.38 2.25 -6.11; Rh 2.65 -0.08 -6.11; Rh 1.30 -2.41 -6.10; Rh -2.73 -0.08 -6.10; Rh -1.39 -2.40 -6.10; Rh -1.40 -5.48 -3.91; Ta -0.63 -4.50 5.18; Ta -3.62 -3.09 5.14; Rh 1.30 6.89 0.42; Ta -1.62 -6.51 2.79; Ta 0.16 5.26 5.16; Ta -0.23 0.41 7.50; Rh -0.04 4.57 -6.10; Rh 3.99 2.26 -6.11; Rh -0.04 -4.73 -6.12; Ta 0.28 -2.37 7.48; Ta 2.17 1.82 7.49; Ta -2.67 -0.97 7.49; Ta 2.70 -0.98 7.49; Rh 2.65 4.58 -6.10; Rh 5.33 -0.08 -6.09; Ta -0.76 3.20 7.50; Ta -3.19 1.82 7.50; Rh 1.31 0.68 -8.29; Rh -1.38 0.68 -8.29; Rh -0.04 -1.65 -8.29; Ta -2.12 -3.77 7.51; Rh -0.03 3.01 -8.30; Rh 2.65 -1.65 -8.29; Rh -2.72 -1.65 -8.29; Ta 1.62 4.62 7.49; Rh 2.66 3.02 -8.30; Rh 3.99 0.68 -8.29; Rh 1.31 -3.96 -8.30; Rh -1.37 -3.97 -8.30; Ta -5.61 0.43 7.51; Rh 1.31 5.33 -8.29; Ta 1.26 -0.30 9.87; Ta -1.26 -1.60 9.84; Ta -1.72 1.22 9.86; Ta 0.73 2.53 9.87; Rh -0.04 -6.30 -8.29; Rh -0.03 1.42 -10.48; Ta 3.65 1.22 9.86; Rh -1.39 -0.88 -10.47; Rh 1.33 -0.91 -10.48; Ta -4.12 -0.30 9.87; Ta -0.61 -4.45 9.87; Ta -2.28 3.94 9.87; Rh 2.64 1.47 -10.47; Rh -2.73 1.46 -10.47; Ta -3.63 -3.04 9.87; Rh -0.01 -3.21 -10.51; Ta 0.08 5.38 9.84; Rh 3.98 -0.88 -10.47; Rh 1.33 3.77 -10.51; Rh -4.05 -0.91 -10.48; Rh 2.69 -3.24 -10.48; Rh -2.69 -3.24 -10.48; Rh -1.38 -5.56 -10.48; Rh -0.26 -1.99 12.06; Rh 0.94 0.44 12.19; Rh -1.71 0.28 12.16; Rh -0.43 2.73 12.09; Rh 2.38 -1.91 12.11; Rh 2.34 2.65 12.10; Rh -3.00 -1.91 12.11; Rh 3.66 0.28 12.16; Rh -3.04 2.65 12.10; Rh -1.78 -4.26 12.09; Rh -4.43 0.44 12.19; Rh 1.09 4.99 12.06"}, "run_times": ["relaxations with the learned potential PET-MAD, which propose the guest's sites, 2 runs (108 to 124 atoms): 115 to 246 s each on 16 vCPUs (AMD EPYC, Intel Xeon).", "r²SCAN relaxation, 19 runs (108 to 125 atoms): 100 to 2,467 s each on 8 vCPUs (AMD EPYC, Intel Xeon).", "r²SCAN single point, with a search for lower electronic states, in the DFT code, 2 runs (108 atoms): 33 to 47 s each on one H200.", "r²SCAN single point, with a search for lower electronic states, in the DFT code (109 atoms): 35 s on one H100.", "PBEsol stresses of the perfect crystal, for its lattice, in the DFT code (1 atoms): 6 s on 16 vCPUs (AMD EPYC).", "PBEsol single point, with a search for lower electronic states, in the DFT code, 2 runs (108 atoms): 144 to 214 s each on 8 vCPUs (AMD EPYC).", "RPBE stresses of the perfect crystal, for its lattice, in the DFT code (1 atoms): 5 s on 16 vCPUs (AMD EPYC).", "RPBE single point, with a search for lower electronic states, in the DFT code, 2 runs (108 atoms): 247 to 356 s each on 8 vCPUs (AMD EPYC).", "r²SCAN single point, with a search for lower electronic states, in the DFT code, 7 runs (124 atoms): 787 to 3,884 s each on 16 vCPUs (AMD EPYC, Intel Xeon).", "PBEsol single point, with a search for lower electronic states, in the DFT code, 2 runs (124 atoms): 470 to 619 s each on 16 vCPUs (AMD EPYC, AMD EPYC 9755).", "RPBE single point, with a search for lower electronic states, in the DFT code, 2 runs (124 atoms): 485 to 730 s each on 16 vCPUs (AMD EPYC 9755, Intel Xeon)."]}